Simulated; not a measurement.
{"film": "amorphous In–Ga–Zn oxide (In:Ga:Zn = 10:1:1)", "defect": "one added H", "method": "Plane-wave PAW DFT in VASP 6.6.1, with the potentials In_d, Ga_d_GW, Zn, O and H, at 450 eV, in a periodic amorphous cell of about 72 metal atoms, made self-consistent at the one k-point (¼, ¼, ¼). Each run begins with a rough one in PBEsol, which in a charged cell gives a BRMIX warning, as it starts from neutral atoms. Every run is a single point at a structure that r²SCAN relaxed in our DFT code, in a cell that a learned potential had quenched. A defect's structure is a minimum from a search about one site. It needn't be the lowest there, nor its charge the stable one. The cell has one defect for about 100 O, and a uniform background cancels any charge. Its O are matched to the perfect film's by the least movement, which also names any vacant site, and a distance from the defect is from the nearest of that site and its H. r²SCAN and LAK are meta-GGAs, and HSE06 is a screened hybrid. A quadrupole coupling, as NMR sees it, is C_Q = eQV_zz/h, where V_zz is the largest principal value in size of the electric field gradient at the nucleus, with the atoms at rest and no spin. η is that tensor's asymmetry, from 0 to 1, and near 1 the sign of C_Q means little. Q is 2.85783 for ²H, −25.58 for ¹⁷O, 772 for ¹¹⁵In, 107 for ⁷¹Ga and 122 for ⁶⁷Zn, in mb (Pyykkö, Mol. Phys. 116, 1328, 2018), the last good to 8%. The cores are frozen, so their polarisation is left out. The atoms described are any H, any hydroxyl's O, the nearest metal to any H on metal and, where electrons are trapped, the nearby metal or pair of metals whose spheres gain most s electrons in r²SCAN. Beside an H, those must also match the metals that hold the electrons in our DFT code. If that leaves no O or no metal, the most changed one is added, which is that within 4 Å whose 1s level the defect moves most, up or down. In, Ga and Zn count as bonded to O within 2.65, 2.35 and 2.5 Å, and to H within 2.45, 2.2 and 2.25, and H to O within 1.3.", "film's_making": "The film is modelled by 7 cubic, periodic and stoichiometric cells of 177 atoms, with no surface and no hydrogen of their own. A learned potential cooled each from a melt, at 30 K/ps from 1,900 to 700 K, at no pressure. Most compositions were cooled more slowly, but those like this one then tend to crystallise. 1 more of this film's cells was dropped for beginning to crystallise. r²SCAN relaxed the cells to zero pressure, though a cube keeps a shear stress of about 1 GPa, and aged them: it put a vacancy (neutral, and +2) or a proton at each O, or a hydride beside each metal atom, relaxed, undid that and relaxed again, and kept any form that was over 0.04 eV lower with no O–O or metal–metal bond. A wider search can still find lower ones. A sputtered or ALD film isn't made so, and its structure may differ.", "known_errors": "Against PySCF's r²SCAN with all electrons in 11 small molecules, the gradients at In, Ga and Zn were on average 10 to 12% too small with the usual potentials, and 2 to 4% with semicore ones, which free the next s and p shells. With either they were about 4% too small at O, and 3% too large at H. In four cells of amorphous InGaZnO₄, semicore potentials raised In's by 10%, Ga's by 9% and Zn's by 4%. No value here is corrected for that. In five defects' cells with the usual potentials, a cutoff of 600 eV or four k-points moved an element's in r²SCAN by under 1% on average. No larger cell was tried, and no second code has repeated a film.", "lab_check": "Against seven measured couplings of Zn, Ga and O in crystalline oxides and hydroxides, r²SCAN's median miss was 20%, which misses our bar of 15%, LAK's 20% and HSE06's 18%. r²SCAN's were 20 to 26% too small at three Ga, 43% at the one Zn, and up to 17% too large at three O. With semicore potentials, which we tried afterwards, its median miss was 18%. We found none at In or H, or in a film.", "series": "Quadrupole couplings: added H atoms in amorphous In–Ga–Zn oxide (In:Ga:Zn = 10:1:1)", "cell": {"name": "cell 2, site 94", "atoms_with_no_defect": "In60 Ga6 Zn6 O105", "side_Å": 13.31, "film's_density_g/cm³": 6.57}, "charge": "+1", "hydrogen_is": "a hydroxyl", "atoms_within_4_Å_of_the_defect_or_described_below,_by_their_numbers_in_this_cell,_xyz_in_Å": "H 177: 0.00 0.00 0.00; O 94: 0.97 -0.12 0.02; O 150: -2.06 0.45 -1.15; In 30: 1.74 1.84 -0.71; In 13: 1.27 -1.95 -1.32; In 16: 1.53 -1.28 1.98; O 161: -0.99 -2.38 -1.27; O 86: -0.28 2.42 -1.55; Ga 60: -1.94 2.21 -0.64; O 176: 0.64 -0.64 -2.90; O 146: -0.53 -1.89 2.38; O 142: -1.58 2.56 1.11; In 40: -0.94 0.74 -2.98; O 173: 1.28 2.78 1.08; O 138: 1.23 -3.04 0.57; In 42: -2.95 -1.43 -1.00; In 2: -0.91 -3.43 0.68; O 152: -2.84 -2.33 0.94; O 109: 1.47 0.20 3.51; In 25: -2.53 -1.20 2.65; O 159: 3.53 -0.97 1.50", "nuclei": [{"nucleus": "²H of atom 177", "is": "a hydroxyl's H", "neighbours_(and_how_many_O_each_metal_has)": "nearest O at 0.974 and 2.40 Å; its O has In at 2.24 Å (5 O), In at 2.29 Å (6 O), In at 2.34 Å (6 O)", "C_Q_MHz": {"r²SCAN": 0.279, "LAK": 0.279, "HSE06": 0.28}, "η": {"r²SCAN": 0.04, "LAK": 0.04, "HSE06": 0.04}}, {"nucleus": "¹⁷O of atom 94", "is": "a hydroxyl's O", "neighbours_(and_how_many_O_each_metal_has)": "In at 2.24 Å (5 O), In at 2.29 Å (6 O), In at 2.34 Å (6 O); H at 0.974 Å", "from_the_defect_Å": 0.97, "in_the_perfect_film": "In at 2.07 Å (5 O), In at 2.10 Å (6 O), In at 2.16 Å (6 O)", "moved_from_there_Å": 0.2, "in_the_perfect_film_in_r²SCAN": {"C_Q_MHz": 5.32, "η": 0.55}, "C_Q_MHz": {"r²SCAN": -5.97, "LAK": -6.3, "HSE06": -5.9}, "η": {"r²SCAN": 0.47, "LAK": 0.41, "HSE06": 0.51}}, {"nucleus": "¹¹⁵In of atom 13", "is": "the most changed metal within 4 Å", "neighbours": "O at 2.12, 2.13, 2.15, 2.18, 2.29 and 2.31 Å; nearest metal In at 3.11 Å", "from_the_defect_Å": 2.67, "in_the_perfect_film": "O at 2.10, 2.15, 2.16, 2.18, 2.23 and 2.32 Å; nearest metal In at 3.13 Å", "moved_from_there_Å": 0.07, "in_the_perfect_film_in_r²SCAN": {"C_Q_MHz": -162, "η": 0.57}, "C_Q_MHz": {"r²SCAN": -73, "LAK": -72, "HSE06": -79}, "η": {"r²SCAN": 0.74, "LAK": 0.72, "HSE06": 0.73}}], "other_atoms_within_4_Å": {"columns": "the atom (and its neighbours), its distance from the defect in Å, C_Q in MHz in the perfect film in r²SCAN, the same here in r²SCAN, LAK and HSE06, and η here in r²SCAN", "rows": ["O 150 (In2Ga) 2.40 5.51 4.69 4.32 4.97 0.82", "In 30 (5 O) 2.64 132 229 228 241 0.70", "In 16 (6 O) 2.81 136 -133 -133 -142 0.56", "O 161 (In4) 2.88 3.47 3.25 3.09 3.38 0.27", "O 86 (In3Ga) 2.89 -2.03 -2.35 -2.23 -2.47 0.36", "Ga 60 (4 O) 3.01 16.6 15.9 15.8 16.5 0.81", "O 176 (In3) 3.04 5.15 5.37 5.01 5.67 0.20", "O 146 (In4) 3.09 2.36 2.27 2.13 2.34 0.87", "O 142 (In2Ga) 3.21 4.99 4.97 4.61 5.17 0.28", "In 40 (5 O) 3.21 -125 -138 -136 -147 0.45", "O 173 (In3) 3.24 6.15 6.26 5.80 6.56 0.31", "O 138 (In4) 3.33 2.40 -1.85 1.76 -1.95 0.98", "In 42 (5 O) 3.43 192 -190 -188 -201 0.97", "In 2 (7 O, was 6 O) 3.61 -153 148 147 155 0.88", "O 152 (In3Zn) 3.79 2.78 2.66 2.51 2.78 0.56", "O 109 (In3) 3.81 5.13 5.08 4.56 5.41 0.41", "In 25 (5 O) 3.85 343 318 313 334 0.91", "O 159 (In3) 3.95 5.24 5.75 5.29 6.07 0.10"]}, "run_times": ["r²SCAN ground state, with core levels and field gradients, in VASP, 2 runs (177 to 178 atoms): 630 to 806 s each on 16 vCPUs (AMD EPYC, Intel Xeon).", "LAK ground state, with core levels and field gradients, in VASP (178 atoms): 754 s on 16 vCPUs (AMD EPYC).", "HSE06 ground state, with core levels and field gradients, in VASP (178 atoms): 3,400 s on 16 vCPUs (AMD EPYC)."]}